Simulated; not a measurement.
{"formula": "VW8Mo4", "space_group": "R-3m", "property": "relaxed structure and formation energy", "method": {"name": "r²SCAN", "program": "dft", "known_error": "On alloys and other crystals with few anions or none in our tests, it missed measured formation enthalpies by 0.05 eV per atom and volumes by 1.5% on average. Its competing phases and elements may have used any of our builds. Put on one zero, their energies agreed within 0.13 meV per atom in nine of ten, but about one magnetic run in fifty ended in another state."}, "notes": ["A learned potential took the relaxation's first steps, and DFT finished it. No distortion of lower symmetry was looked for, except any that an order of spins or orbitals brings, so the crystal may be unstable against one.", "The values with spin–orbit coupling rest on a further run, with no atom moved. All the others leave it out.", "The hull is built from a list of measured and predicted phases of these elements, in the same method. Most of those were relaxed by a learned potential and then loosely by DFT, which in a few left the potential's cell as it was.", "In our tests the cohesive energies of 22 transition metals missed by 0.4 eV per atom on average, and a compound carries its elements' errors in proportion.", "The states at the Fermi level are averaged over about 0.1 eV.", "A label such as W1 counts that element's sites, in the structure's order.", "The formation energy is relative to bcc V, bcc W and bcc Mo.", "Our list of phases has no other structure of this formula, so none was compared."], "structure": {"cell": {"a": 4.455, "c": 35.44}, "sites": [["V", "3a", 0, 0, 0], ["W", "6c", 0, 0, 0.0761], ["W", "6c", 0, 0, 0.2311], ["W", "6c", 0, 0, 0.3083], ["W", "6c", 0, 0, 0.4612], ["Mo", "6c", 0, 0, 0.1537], ["Mo", "6c", 0, 0, 0.3838]], "relaxed_in": "r²SCAN", "before_relaxation": {"source": "a calculated one from the Alexandria database", "space_group": "R-3m", "cell": {"a": 4.487, "c": 35.508}, "sites": [["V", "3a", 0, 0, 0], ["W", "6c", 0, 0, 0.0761], ["W", "6c", 0, 0, 0.2311], ["W", "6c", 0, 0, 0.3083], ["W", "6c", 0, 0, 0.4613], ["Mo", "6c", 0, 0, 0.1537], ["Mo", "6c", 0, 0, 0.3838]]}}, "values": {"formation_energy_eV_per_atom": -0.031, "energy_above_hull_meV_per_atom": 10, "cohesive_energy_eV_per_atom": 7.03, "band_gap_eV": 0.0, "states_at_fermi_level_per_eV_per_atom": 0.38, "unenhanced_sommerfeld_coefficient_mJ_per_K2_per_mol_of_atoms": 0.91, "density_g_per_cm3": 15.59, "volume_Å3_per_atom": 15.62, "magnetic_order": "none", "formation_energy_with_spin_orbit_eV_per_atom": -0.023, "band_gap_with_spin_orbit_eV": 0.0, "states_at_fermi_level_with_spin_orbit_per_eV_per_atom": 0.38, "dimensions_of_bonding": 3, "is_polar": false, "nearest_neighbours_Å": {"W–Mo": 2.68, "V–W": 2.7, "W–W": 2.73}, "neighbours": {"V": "8 W (2 at 2.70 and 6 at 2.72 Å) and 6 Mo at 3.13 Å", "W1": "1 V at 2.70 Å, 4 Mo (3 at 2.73 and 1 at 2.75 Å) and 9 W (3 at 2.73, 3 at 3.14 and 3 at 3.16 Å)", "W2": "7 W (6 at 2.73 and 1 at 2.74 Å) and 7 Mo (1 at 2.74, 3 at 3.15 and 3 at 3.16 Å)", "W3": "4 Mo (1 at 2.68 and 3 at 2.73 Å), 3 V at 2.72 Å and 7 W (1 at 2.74, 3 at 3.12 and 3 at 3.14 Å)", "W4": "7 W (3 at 2.73, 1 at 2.75 and 3 at 3.16 Å) and 7 Mo (3 at 2.73, 1 at 2.74 and 3 at 3.16 Å)", "Mo1": "11 W (5 at 2.73 to 2.75 and 6 at 3.15 to 3.16 Å) and 3 Mo at 2.73 Å", "Mo2": "11 W (8 at 2.68 to 2.74 and 3 at 3.16 Å) and 3 V at 3.13 Å"}, "lowest_mixture_of_other_formulas": [{"formula": "VW5Mo6", "space_group": "Immm", "share_of_atoms": 0.566, "formation_energy_eV_per_atom": -0.048, "structure_is_from": "Alexandria"}, {"formula": "VW7", "space_group": "P4/mmm", "share_of_atoms": 0.238, "formation_energy_eV_per_atom": -0.056, "structure_is_from": "OQMD"}, {"formula": "W7Mo", "space_group": "R-3m", "share_of_atoms": 0.196, "formation_energy_eV_per_atom": -0.003, "structure_is_from": "Alexandria"}], "energy_above_that_mixture_meV_per_atom": 10}, "notes_on_the_results": {"notes": ["The relaxed crystal is itself among the listed phases, one from Alexandria.", "No lower state came from starting with parallel or opposed spins."]}, "run_times": {"relaxation_and_ground_state": ["The learned potential PET-OMat, first guess at the structure, which DFT may not use (13 atoms): 10 s on 4 vCPUs (AMD EPYC).", "r²SCAN single point, 7 runs (13 atoms): from 10 s (196 k-points, light settings) to 21 s (169 k-points, spin-polarised, light settings) on 4 vCPUs (AMD EPYC), summing to 1.7 min.", "r²SCAN single point, 4 runs: from 10 s (13 atoms, 578 k-points) to 29 s (26 atoms, 98 k-points, spin-polarised, light settings) on 16 vCPUs (AMD EPYC), summing to 79 s.", "r²SCAN relaxation (13 atoms, 242 k-points, 5 steps): 10 s on 16 vCPUs (AMD EPYC).", "r²SCAN single point with band energies (13 atoms, 338 k-points, bands at 150 k-points): 14 s on 16 vCPUs (AMD EPYC).", "r²SCAN single point with density of states (13 atoms, 100 k-points, 800-point k-mesh for the density of states): 8 s on 16 vCPUs (AMD EPYC).", "r²SCAN+SOC single point with density of states (13 atoms, 100 k-points, 800-point k-mesh for the density of states): 29 s on 16 vCPUs (AMD EPYC).", "Together these used 45 vCPU-minutes."]}}